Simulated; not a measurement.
{"material": "BaAu2In2", "space_group": "Pnma (62)", "method": "Plane-wave PAW DFT in our DFT code, on a perfect, fully ordered crystal, which may really be disordered, or stable only at another pressure or temperature. The main method, r²SCAN, relaxed it at 0 K within its space group, and searched its primitive cell for a lower electronic or magnetic state. Its Fermi surface is in r²SCAN, PBEsol, LAK (the meta-GGA of Lebeda, Aschebrock and Kümmel), HSE06 and r²SCAN with spin–orbit coupling, all from that structure and any moments, with no further search. Spin–orbit coupling is left out unless it's named. The interpolated bands were cut into sheets at a row of energies, for a thermal mean at 295 K, and Chambers's formula was summed over the electrons' semiclassical orbits on them, without magnetic breakdown. Except in any section on phonons, the scattering isn't calculated. Every state is assumed to have either the same mean free path λ or the same relaxation time, whose size then cancels from the weak-field Hall coefficient. In r²SCAN, PBEsol, LAK, HSE06 and r²SCAN with spin–orbit coupling the sheets are the program's coarser ones, since the run with the usual ones failed. The Hall tensors for assumed scattering in r²SCAN, PBEsol, LAK, HSE06 and r²SCAN with spin–orbit coupling, at 295 K, and any bands' parts of them, come instead from further runs, in which our own code summed the weak-field limit of Chambers's formula over the sheets' triangles, with no orbits. Those sheets were cut at the usual accuracy, though in r²SCAN, PBEsol, LAK and r²SCAN with spin–orbit coupling without the program's optional refinement.", "definitions": "The Hall tensor R is that of E = (R B) × J, and is negative for electrons. Its mean is a third of its trace. The Hall density is 1/|eR|, from that mean, and counts the carriers only for a single round pocket. ρλ is the resistivity times an equal path, and its mean is that of the mean conductivity. The Hall mobility is the size of the mean R over the mean resistivity, so in an anisotropic metal it mixes directions. It's left out where the anisotropy is extreme, or puts it above the mobility for every choice of axes. The ballistic conductance is per area of the named plane. x lies along a, y in the plane of a and b, and z at right angles to both.", "tests": "Our tests, as shares of a Hall tensor's largest component (or of 0.5e-10 m³/C, if that is more), for assumed scattering: in the main method, finer meshes and sheets moved about 4,000 metals' tensors at 0 K by a median 0.3%, about one in 100 by over 10%, and the worst by 56%. Our own sum over the triangles stands in for the orbits where the usual sheets failed, where ρλ differs over tenfold between directions, or where the tensors at 0 and 295 K lie very far apart. In PBEsol, VASP with BoltzTraP2 repeated 131 cells of up to 8 atoms within a median 2.5% for equal paths and 5% for equal times, though a tenth were over about 20% off, and the worst 73%. The finer settings moved the mean transverse magnetoresistance at 100 T nm by a median 0.3% of itself and up to 20%, where it's over 0.001%. HSE06's k-mesh is twice as coarse as the others', and neither it nor the phonons' meshes were tested.", "lab_check": "Our Hall coefficients missed their lab check, which was fixed beforehand for equal paths. In 15 nonmagnetic compounds at room temperature, two of them silicides and none an aluminide, the main method's differed from the measured ones by a median 59%, with one sign wrong, and 5 of 14 elements' signs were wrong too. For equal times the compounds' differed by 57%, with no sign wrong. With the phonons' own scattering they differed by 39%, with no sign wrong, in the 14 that gave a value. Most of the measurements are of films or were read off figures, and three doubtful ones were left out. Other studies of three of our worst misses, which we looked for only afterwards, differ from those used by up to tenfold and lie nearer to ours, so these figures may overstate our errors up to twofold.", "doubts": ["Some of these results are doubtful; see the notes after them."], "with_the_phonons'_scattering": "Its phonons weren't calculated, so its stability is unchecked too.", "Hall_coefficient_at_295_K_for_assumed_scattering_1e-10_m3_C": {"r²SCAN": {"equal_mean_free_paths": {"field along a": 0.665, "field along b": 7.46, "field along c": 1.89, "mean": 3.34}, "equal_relaxation_times": {"field along a": 3.42, "field along b": 8.78, "field along c": 4.74, "mean": 5.64}}, "PBEsol": {"equal_mean_free_paths": {"field along a": 0.553, "field along b": 6.66, "field along c": 2.02, "mean": 3.08}, "equal_relaxation_times": {"field along a": 3.48, "field along b": 8.35, "field along c": 4.95, "mean": 5.59}}, "LAK": {"equal_mean_free_paths": {"field along a": 1.19, "field along b": 7.15, "field along c": 1.41, "mean": 3.25}, "equal_relaxation_times": {"field along a": 3.52, "field along b": 8.96, "field along c": 4.17, "mean": 5.55}}, "HSE06": {"equal_mean_free_paths": {"field along a": 0.539, "field along b": 6.32, "field along c": 2.02, "mean": 2.96}, "equal_relaxation_times": {"field along a": 2.88, "field along b": 7.42, "field along c": 4.72, "mean": 5.0}}, "r²SCAN with spin–orbit coupling": {"equal_mean_free_paths": {"field along a": -0.483, "field along b": 6.92, "field along c": 2.19, "mean": 2.88}, "equal_relaxation_times": {"field along a": 2.82, "field along b": 9.8, "field along c": 4.79, "mean": 5.8}}}, "its_mean_for_equal_paths": {"sign": "All 5 methods with a value have it positive, though they share that assumption.", "range_across_methods_1e-10_m3_C": 0.46, "as_percent_of_their_mean_size": 15.0}, "from_that_mean": {"r²SCAN": {"sign": "as of holes", "Hall_density_1e22_per_cm3": 1.87, "Hall_density_per_atom": 0.491, "Hall_mobility_for_each_nm_of_path_cm2_V_s": 1.67}, "PBEsol": {"sign": "as of holes", "Hall_density_1e22_per_cm3": 2.03, "Hall_density_per_atom": 0.533, "Hall_mobility_for_each_nm_of_path_cm2_V_s": 1.55}, "LAK": {"sign": "as of holes", "Hall_density_1e22_per_cm3": 1.92, "Hall_density_per_atom": 0.504, "Hall_mobility_for_each_nm_of_path_cm2_V_s": 1.61}, "HSE06": {"sign": "as of holes", "Hall_density_1e22_per_cm3": 2.11, "Hall_density_per_atom": 0.554, "Hall_mobility_for_each_nm_of_path_cm2_V_s": 1.49}, "r²SCAN with spin–orbit coupling": {"sign": "as of holes", "Hall_density_1e22_per_cm3": 2.17, "Hall_density_per_atom": 0.57, "Hall_mobility_for_each_nm_of_path_cm2_V_s": 1.29}}, "by_band_in_r²SCAN_for_equal_paths": {"about": "The bands near the Fermi level, upwards in energy, but for those with next to no part. Two that a screw axis sticks together on a face of the zone count as one.", "bands": [{"percent_of_the_conductivity": 19.4, "part_of_the_mean_Hall_coefficient_1e-10_m3_C": 4.5}, {"percent_of_the_conductivity": 37.2, "part_of_the_mean_Hall_coefficient_1e-10_m3_C": -0.971}, {"percent_of_the_conductivity": 25.1, "part_of_the_mean_Hall_coefficient_1e-10_m3_C": 0.909}, {"percent_of_the_conductivity": 18.3, "part_of_the_mean_Hall_coefficient_1e-10_m3_C": -1.1}]}, "magnetoresistance": {"about": "The rise of the resistivity in a field, in % and to no finer than 0.001, for equal paths. It depends only on the field times the path. A mean is over fields and currents along x, y and z. These values have no lab check.", "transverse_mean": {"r²SCAN": {"100 T nm": 5.2, "1000 T nm": 97.0}, "PBEsol": {"100 T nm": 5.3, "1000 T nm": 100.0}, "LAK": {"100 T nm": 5.2, "1000 T nm": 97.0}, "HSE06": {"100 T nm": 5.1, "1000 T nm": 95.0}, "r²SCAN with spin–orbit coupling": {"100 T nm": 6.9, "1000 T nm": 140.0}}, "longitudinal_mean": {"r²SCAN": {"100 T nm": 2.6, "1000 T nm": 34.0}, "PBEsol": {"100 T nm": 2.6, "1000 T nm": 36.0}, "LAK": {"100 T nm": 2.6, "1000 T nm": 36.0}, "HSE06": {"100 T nm": 2.5, "1000 T nm": 35.0}, "r²SCAN with spin–orbit coupling": {"100 T nm": 2.3, "1000 T nm": 29.0}}, "in_r²SCAN_at_100_T_nm": {"field along x": {"current along x": 2.9, "current along y": 1.7, "current along z": 8.2}, "field along y": {"current along x": 5.7, "current along y": 0.85, "current along z": 4.9}, "field along z": {"current along x": 8.5, "current along y": 2.1, "current along z": 3.9}}}, "Fermi_surface": {"r²SCAN": {"rho_lambda_1e-16_ohm_m2": {"along a": 24.0, "along b": 13.6, "along c": 28.9, "mean": 20.0}, "mean_speed_1e5_m_s": 5.17, "ballistic_conductance_1e15_S_m2": {"(001)": 0.291, "(100)": 0.327, "(010)": 0.471, "(110)": 0.454, "(101)": 0.326, "(011)": 0.455, "(111)": 0.441}}, "PBEsol": {"rho_lambda_1e-16_ohm_m2": {"along a": 23.7, "along b": 13.7, "along c": 27.7, "mean": 19.8}, "mean_speed_1e5_m_s": 4.99, "ballistic_conductance_1e15_S_m2": {"(001)": 0.299, "(100)": 0.332, "(010)": 0.469, "(110)": 0.453, "(101)": 0.332, "(011)": 0.455, "(111)": 0.441}}, "LAK": {"rho_lambda_1e-16_ohm_m2": {"along a": 24.2, "along b": 13.6, "along c": 29.2, "mean": 20.2}, "mean_speed_1e5_m_s": 5.18, "ballistic_conductance_1e15_S_m2": {"(001)": 0.289, "(100)": 0.324, "(010)": 0.469, "(110)": 0.451, "(101)": 0.322, "(011)": 0.453, "(111)": 0.439}}, "HSE06": {"rho_lambda_1e-16_ohm_m2": {"along a": 23.8, "along b": 13.3, "along c": 29.0, "mean": 19.8}, "mean_speed_1e5_m_s": 5.73, "ballistic_conductance_1e15_S_m2": {"(001)": 0.292, "(100)": 0.329, "(010)": 0.478, "(110)": 0.461, "(101)": 0.329, "(011)": 0.461, "(111)": 0.447}}, "r²SCAN with spin–orbit coupling": {"rho_lambda_1e-16_ohm_m2": {"along a": 29.9, "along b": 13.7, "along c": 35.6, "mean": 22.3}, "mean_speed_1e5_m_s": 4.63, "ballistic_conductance_1e15_S_m2": {"(001)": 0.243, "(100)": 0.271, "(010)": 0.45, "(110)": 0.424, "(101)": 0.271, "(011)": 0.433, "(111)": 0.411}}}, "at_0_K": {"Hall_coefficient_1e-10_m3_C": {"r²SCAN": {"equal_mean_free_paths": {"field along a": 0.53, "field along b": 8.52, "field along c": 1.98, "mean": 3.68}, "equal_relaxation_times": {"field along a": 3.33, "field along b": 9.27, "field along c": 5.36, "mean": 5.99}}}, "largest_change_of_a_component_with_finer_meshes_and_sheets_in_r²SCAN": {"equal_mean_free_paths": {"1e-10_m3_C": 0.025, "percent_of_the_largest_component": 0.3}, "equal_relaxation_times": {"1e-10_m3_C": 0.068, "percent_of_the_largest_component": 0.7}}}, "copper_calculated_likewise": {"Hall_coefficient_at_295_K_1e-10_m3_C": {"with_the_phonons'_scattering": {"r²SCAN": -0.399, "PBEsol": -0.389, "RPBE": -0.477}, "equal_mean_free_paths": {"r²SCAN": -0.357, "PBEsol": -0.358, "LAK": -0.35, "HSE06": -0.375}, "equal_relaxation_times": {"r²SCAN": -0.452, "PBEsol": -0.453, "LAK": -0.444, "HSE06": -0.472}}, "transverse_magnetoresistance_at_100_T_nm_percent": {"r²SCAN": 0.027, "PBEsol": 0.027, "LAK": 0.027, "HSE06": 0.028}}, "structure_in_r²SCAN": {"conventional_cell": {"lengths_A": [8.8353, 4.7629, 12.4843], "angles_deg": [90.0, 90.0, 90.0]}, "primitive_vectors_A": [[8.8353, 0.0, 0.0], [0.0, 4.7629, 0.0], [0.0, 0.0, 12.4843]], "fractional_sites": [["Ba", 0.2199, 0.25, 0.1662], ["Ba", 0.2801, 0.75, 0.6662], ["Ba", 0.7801, 0.75, 0.8338], ["Ba", 0.7199, 0.25, 0.3338], ["Au", 0.4097, 0.25, 0.4779], ["Au", 0.0903, 0.75, 0.9779], ["Au", 0.5903, 0.75, 0.5221], ["Au", 0.9097, 0.25, 0.0221], ["Au", 0.4709, 0.25, 0.8378], ["Au", 0.0291, 0.75, 0.3378], ["Au", 0.5291, 0.75, 0.1622], ["Au", 0.9709, 0.25, 0.6622], ["In", 0.1019, 0.25, 0.4509], ["In", 0.3981, 0.75, 0.9509], ["In", 0.8981, 0.75, 0.5491], ["In", 0.6019, 0.25, 0.0491], ["In", 0.1373, 0.25, 0.8575], ["In", 0.3627, 0.75, 0.3575], ["In", 0.8627, 0.75, 0.1425], ["In", 0.6373, 0.25, 0.6425]]}, "notes_on_the_results": {"doubts": ["In HSE06 the program warned of a possible lower state, with a gap or unpaired spins, though true metals can get that warning too. None was searched for.", "In r²SCAN its ρλ differs 2.1-fold between directions, so a polycrystal's Hall coefficient can lie far from this mean."]}, "run_times": ["r²SCAN relaxation of the crystal, with a search for lower electronic states, in our DFT code (20 atoms): 503 s on 32 vCPUs (AMD EPYC).", "r²SCAN Fermi sheets at 295 K, with their orbits in a magnetic field, in our DFT code, in which at least one calculation stopped for want of memory: 270 s on 16 vCPUs (AMD EPYC).", "r²SCAN Fermi sheets at 295 K, with their orbits in a magnetic field, in our DFT code (20 atoms): 184 s on 16 vCPUs (AMD EPYC).", "r²SCAN Fermi sheets at 0 K, with their orbits in a magnetic field, in our DFT code, 2 runs (20 atoms): 252 to 319 s each on 16 vCPUs (Intel Xeon).", "PBEsol Fermi sheets at 295 K, with their orbits in a magnetic field, in our DFT code, in which at least one calculation stopped for want of memory: 267 s on 16 vCPUs (AMD EPYC).", "PBEsol Fermi sheets at 295 K, with their orbits in a magnetic field, in our DFT code (20 atoms): 370 s on 16 vCPUs (Intel Xeon).", "LAK Fermi sheets at 295 K, with their orbits in a magnetic field, in our DFT code, in which at least one calculation stopped for want of memory: 417 s on 16 vCPUs (Intel Xeon).", "LAK Fermi sheets at 295 K, with their orbits in a magnetic field, in our DFT code (20 atoms): 245 s on 16 vCPUs (Intel Xeon).", "HSE06 Fermi sheets at 295 K, with their orbits in a magnetic field, in our DFT code, in which at least one calculation stopped for want of memory: 890 s on 16 vCPUs (Intel Xeon).", "HSE06 Fermi sheets at 295 K, with their orbits in a magnetic field, in our DFT code (20 atoms): 255 s on 16 vCPUs (Intel Xeon).", "r²SCAN with spin–orbit coupling Fermi sheets at 295 K, with their orbits in a magnetic field, in our DFT code, in which at least one calculation stopped for want of memory: 672 s on 16 vCPUs (AMD EPYC).", "r²SCAN with spin–orbit coupling Fermi sheets at 295 K, with their orbits in a magnetic field, in our DFT code (20 atoms): 268 s on 16 vCPUs (AMD EPYC).", "r²SCAN Fermi sheets at 295 K, for the sum over their triangles, in our DFT code (20 atoms): 172 s on 16 vCPUs (Intel Xeon).", "PBEsol Fermi sheets at 295 K, for the sum over their triangles, in our DFT code (20 atoms): 216 s on 16 vCPUs (AMD EPYC).", "LAK Fermi sheets at 295 K, for the sum over their triangles, in our DFT code (20 atoms): 183 s on 16 vCPUs (AMD EPYC).", "HSE06 Fermi sheets at 295 K, for the sum over their triangles, in our DFT code, 2 runs (20 atoms): 198 to 2,337 s each on 16 vCPUs (AMD EPYC).", "r²SCAN with spin–orbit coupling Fermi sheets at 295 K, for the sum over their triangles, in our DFT code (20 atoms): 343 s on 16 vCPUs (AMD EPYC)."]}